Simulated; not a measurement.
{"formula": "MgCrSn4", "space_group": "I4/mcm", "property": "magnetic ground state among collinear orders", "method": {"name": "r²SCAN", "program": "dft", "known_error": "On metals of V to Ni other than oxides and halides in our tests, it told rightly whether a magnet has a net moment or is an antiferromagnet in 82 of 96, made strong magnets' net moments 14% too large on average, and gave moments to 13 of 22 that have no magnetic order. Its competing phases and elements may have used any of our builds. Put on one zero, their energies agreed within 0.13 meV per atom in nine of ten, but about one magnetic run in fifty ended in another state."}, "notes": ["The moments are spins alone, and a site's is that within a sphere whose radius is about 0.4 of its atom's shortest bond.", "The values with spin–orbit coupling rest on a further run, with no atom moved and the spins started along c. All the others leave it out.", "r²SCAN puts the magnetic metals Cr, Fe and Co too low in energy beside many of their compounds, so one that has been made can seem unstable, most of all where that element is among its competing phases. r²SCAN puts grey tin, the reference for Sn, about 0.1 eV per atom too far below white tin, the metal (against the real difference in Mehl et al., arXiv:2010.07168). So a metal's formation energy can be about 0.1 eV too high for each Sn atom, as our fit to measured intermetallics also finds, with a wide scatter. That changes its energy above the hull only where elemental Sn is a competing phase.", "Plain r²SCAN's moments in the antiferromagnetic metals that we tested were about right where the measured ones are large, but 1 to 2 μB too high where those are about 2 μB or less. Plain r²SCAN also gives moments, small or large, to many metals that have no magnetic order."], "caution": "Some of these results are doubtful; see the notes after them.", "structure": {"cell": {"a": 6.898, "c": 11.718}, "sites": [["Mg", "4c", 0, 0, 0], ["Cr", "4a", 0, 0, 0.25], ["Sn", "16l", 0.1561, 0.6561, 0.1361]], "relaxed_in": "r²SCAN", "starting_structure": "a calculated one from the Alexandria database"}, "values": {"magnetic_order": "antiferromagnetic", "kind_of_order_is_decided_in_this_method": true, "net_moment_μB_per_formula_unit": 0.0, "site_moments_μB": {"Cr": [3.42, -3.42], "Sn": [0.05, -0.05]}, "with_spin_orbit": {"sizes_of_spin_moments_μB": {"Cr": 3.4}}, "without_it_on_the_same_k_points": {"sizes_of_spin_moments_μB": {"Cr": 3.4}}, "list_of_orders": [{"order": "the ground state's order (spins opposed in none of the Cr–Cr pairs at 4.86 Å and all at 5.88 Å)", "energy_meV_per_magnetic_atom": -57}, {"order": "spins opposed in half of the Cr–Cr pairs at 4.86 Å and none at 5.88 Å", "energy_meV_per_magnetic_atom": -49}, {"order": "spins opposed in half of the Cr–Cr pairs at 4.86 Å and all at 5.88 Å", "energy_meV_per_magnetic_atom": -15.3}, {"order": "spins opposed in half of the Cr–Cr pairs at 4.86 Å and half at 5.88 Å", "energy_meV_per_magnetic_atom": -9.6}, {"order": "parallel spins", "energy_meV_per_magnetic_atom": 0}, {"order": "spins opposed in all of the Cr–Cr pairs at 4.86 Å and none at 5.88 Å", "energy_meV_per_magnetic_atom": 20}]}, "ground_state": {"method": "r²SCAN", "program": "dft", "energy_above_hull_meV_per_atom": 108}, "notes_on_the_results": {"notes": ["By their coarse meshes of k-points, the list's energies can be several meV off.", "Spins are parallel out to 4.88 Å, and opposed in all of the Cr–Cr pairs at 5.86 Å and in none at 6.90 Å. The spins form alternating (001) layers, 5.9 Å apart.", "This is the lowest state found from seven collinear starts. The list's distances and energies, per Cr, are from rougher runs with fewer k-points, on the structure relaxed from parallel spins. With the two compared states relaxed and with the full k-points, this state lies 64 meV per Cr below parallel spins. The list leaves out further states, from +31 up."]}}